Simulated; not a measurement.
{"material": "amorphous Al₇₈Zr₂₂ oxide", "family": "silicate glasses and oxynitrides", "design": {"base": "Al", "second": "Zr", "second_percent": 22, "third": null, "third_percent": 0, "fourth": null, "fourth_percent": 0, "nitrogen": 0}, "nominal_atomic_percent": {"Al": 29.89, "O": 61.69, "Zr": 8.43}, "method": "One cell of this glass, which learned potentials quenched from the melt and DFT then relaxed. One cell's values scatter about the glass's. Springs kept the hot anions from pairing. So fast a quench leaves more disorder than a real glass has, and the composition may really crystallise or unmix. VASP then calculated the cells in r²SCAN+rVV10 at one k-point, without spin. A cell counts as relaxed if no force is over 0.15 eV/Å. A learned potential proposes how the ions follow a strain or a field, and directions in which it slides are pinned. That can leave one cell's modulus a fifth too high. The moduli are Voigt's averages, an upper bound. Neighbours are counted within 1.32 times the cation's usual distance to its three nearest anions, and their means are over the cations. The mean bond length averages each kind of bond's median. The formation energy is from the elements' crystals and molecules, whose runs had their own cutoff and k-meshes, with no correction. The electrons' responses are plain r²SCAN's. The spectrum is of independent electrons on a finer mesh, with the empty bands raised by HSE06's shift. Tauc's line is fitted where α is 30,000 to 200,000 per cm, and no gap is given where it ends well below the cells' lowest transitions. The index is at 633 nm, from ε∞ in a finite field, with that spectrum's dispersion.", "check_against_measurements": {"summary": "Against measurements on dense films and bulk glasses of oxides and oxynitrides, this method's mean error, and its root-mean-square error in a change, were: density 1% low and 5% (45 cases); Young's modulus 18% low and 21% (29 cases); index 1% high and 3% (34 cases); dielectric constant κ 3% low and 37% (76 cases); Tauc gap 13% low and 23% (31 cases, and 1 with no value). Over amorphous materials of all sorts, they were 1% high and 2% for 50 bond lengths, and 1% high and 13% for 53 coordination numbers. No formation energy or thermal conductivity was compared.", "properties": {"density": {"bar": "met", "least_change_taken_as_resolved": "12%"}, "Young's modulus": {"bar": "missed, with an error in a change of 21% (23% among films), against a bar of 11% and 64% for predicting no change", "least_change_taken_as_resolved": "26%"}, "refractive index": {"bar": "missed, with an error in a change of 4.1% among films, against a bar of 3.5% and 19% for predicting no change", "least_change_taken_as_resolved": "7%"}, "dielectric constant κ": {"bar": "missed, with an error in a change of 37% (45% among films), against a bar of 15% and 90% for predicting no change", "least_change_taken_as_resolved": "45%"}, "Tauc gap": {"bar": "missed, with an error in a change of 23%, against a bar of 9% and 39% for predicting no change", "least_change_taken_as_resolved": "26%"}, "mean bond length": {"bar": "missed, with an error in a change of 2.7% among films, against a bar of 2% and 22% for predicting no change", "least_change_taken_as_resolved": "4%"}, "mean coordination number": {"bar": "missed, with an error in a change of 13% (15% among films), against a bar of 10% and 69% for predicting no change", "least_change_taken_as_resolved": "17%"}}}, "atoms_in_the_cell": {"Al": 30, "O": 63, "Zr": 9}, "density_g_per_cm3": 3.955, "youngs_modulus_gpa": 177.148, "mean_coordination": 5.231, "mean_bond_length_angstrom": 1.919, "formation_energy_ev_per_atom": -3.322, "static_dielectric_constant": 11.852, "refractive_index": 1.841, "tauc_gap_ev": 5.5, "bulk_modulus_gpa": 136.204, "shear_modulus_gpa": 69.024, "electronic_dielectric_constant": 3.315, "hse06_gap_between_levels_at_gamma_ev": 5.556, "failures": [], "structure_from_the_learned_potential": {"cubic_cell_side_angstrom": 10.367, "positions_angstrom": {"Al": [[2.723, 5.291, 7.956], [4.251, 2.71, 9.658], [8.538, 5.658, 0.279], [9.75, 8.925, 7.84], [6.23, 8.174, 0.424], [0.536, 4.124, 6.966], [4.333, 2.415, 3.346], [7.599, 0.771, 6.743], [1.376, 4.422, 10.219], [4.067, 5.605, 0.122], [2.593, 8.942, 7.332], [9.887, 7.628, 2.089], [3.569, 4.322, 5.111], [1.214, 2.258, 2.21], [4.638, 7.155, 8.322], [7.321, 8.036, 6.506], [9.1, 5.926, 7.91], [7.922, 0.242, 9.411], [7.06, 2.697, 1.176], [7.382, 2.068, 3.869], [0.148, 1.66, 5.136], [2.347, 7.998, 1.539], [0.659, 7.044, 9.418], [2.185, 1.894, 7.627], [6.464, 6.121, 2.407], [5.162, 2.126, 6.621], [6.189, 10.038, 4.249], [5.103, 10.234, 8.844], [3.917, 5.692, 2.809], [8.823, 0.638, 1.934]], "O": [[3.166, 6.942, 7.195], [2.859, 9.048, 2.885], [6.379, 3.439, 7.006], [9.189, 9.224, 2.263], [3.225, 3.885, 0.144], [0.856, 0.192, 4.39], [4.944, 7.237, 10.073], [6.501, 1.271, 5.319], [9.373, 7.49, 8.76], [5.128, 5.182, 5.466], [5.972, 2.976, 10.02], [4.065, 8.969, 8.298], [8.075, 3.977, 0.524], [7.735, 1.059, 0.596], [6.027, 2.611, 2.692], [2.976, 6.406, 1.535], [5.213, 5.235, 1.524], [1.539, 3.836, 8.49], [10.364, 5.12, 4.718], [2.878, 1.638, 2.428], [10.17, 5.45, 9.819], [0.222, 7.712, 3.711], [9.079, 0.763, 5.648], [4.821, 9.245, 5.115], [7.666, 0.358, 3.357], [9.465, 5.956, 1.883], [3.623, 4.04, 3.354], [1.738, 1.239, 9.188], [5.825, 0.721, 7.522], [7.364, 6.968, 1.074], [0.766, 3.751, 1.412], [4.735, 0.596, 3.498], [0.244, 0.924, 1.439], [9.559, 10.004, 9.324], [8.095, 1.601, 8.27], [7.507, 5.308, 3.557], [4.443, 0.937, 10.143], [0.486, 5.997, 7.247], [6.558, 9.44, 9.574], [2.585, 0.323, 6.699], [5.65, 9.158, 1.753], [7.395, 8.757, 4.886], [0.698, 7.906, 0.764], [8.134, 6.458, 6.422], [2.763, 9.313, 0.428], [8.234, 3.306, 4.811], [8.012, 9.441, 7.367], [3.873, 2.488, 7.903], [2.17, 6.087, 9.547], [5.758, 7.422, 6.956], [2.316, 4.594, 6.299], [5.205, 6.872, 3.435], [4.399, 5.316, 8.653], [2.461, 8.454, 5.543], [4.089, 2.519, 5.21], [9.101, 4.164, 7.372], [1.198, 8.691, 8.45], [8.525, 2.443, 2.473], [2.881, 6.161, 4.357], [10.124, 8.426, 6.13], [0.443, 2.68, 3.744], [0.857, 2.407, 6.52], [7.674, 5.583, 8.998]], "Zr": [[4.387, 7.294, 5.307], [4.11, 10.329, 1.583], [0.993, 10.217, 10.2], [2.914, 10.211, 4.602], [1.053, 6.698, 5.337], [7.484, 3.569, 8.732], [7.183, 4.83, 5.592], [9.408, 9.363, 4.448], [9.492, 4.271, 3.104]]}}, "structure_relaxed_by_dft": {"cubic_cell_side_angstrom": 10.347, "positions_angstrom": {"Al": [[2.691, 5.272, 7.923], [4.235, 2.683, 9.64], [8.532, 5.621, 0.286], [9.728, 8.922, 7.84], [6.231, 8.147, 0.423], [0.49, 4.168, 6.779], [4.331, 2.418, 3.323], [7.588, 0.781, 6.724], [1.361, 4.386, 10.162], [4.054, 5.589, 0.109], [2.567, 8.981, 7.311], [9.847, 7.576, 2.084], [3.588, 4.316, 5.096], [1.22, 2.247, 2.178], [4.604, 7.141, 8.297], [7.299, 8.033, 6.505], [9.084, 5.927, 7.919], [7.898, 0.251, 9.393], [7.043, 2.685, 1.172], [7.374, 2.07, 3.866], [0.143, 1.63, 5.11], [2.327, 7.977, 1.552], [0.662, 7.022, 9.392], [2.132, 1.988, 7.635], [6.472, 6.101, 2.425], [5.145, 2.121, 6.614], [6.183, 10.019, 4.231], [5.083, 10.205, 8.822], [3.919, 5.69, 2.8], [8.816, 0.632, 1.933]], "O": [[3.13, 6.927, 7.153], [2.849, 9.033, 2.89], [6.358, 3.426, 6.99], [9.18, 9.186, 2.269], [3.207, 3.866, 0.121], [0.839, 0.165, 4.356], [4.936, 7.228, 10.048], [6.489, 1.27, 5.306], [9.355, 7.489, 8.764], [5.139, 5.177, 5.442], [5.945, 2.953, 10.01], [4.039, 8.953, 8.267], [8.061, 3.938, 0.481], [7.713, 1.052, 0.604], [6.026, 2.624, 2.693], [2.977, 6.394, 1.521], [5.219, 5.236, 1.518], [1.511, 3.808, 8.412], [0.026, 5.007, 4.906], [2.879, 1.625, 2.42], [10.138, 5.427, 9.777], [0.183, 7.611, 3.727], [9.061, 0.746, 5.635], [4.802, 9.25, 5.107], [7.667, 0.363, 3.352], [9.464, 5.889, 1.892], [3.619, 4.039, 3.337], [1.726, 1.254, 9.18], [5.816, 0.723, 7.516], [7.378, 6.947, 1.087], [0.764, 3.725, 1.375], [4.739, 0.601, 3.479], [0.246, 0.907, 1.448], [9.533, 9.991, 9.324], [8.093, 1.608, 8.249], [7.53, 5.314, 3.584], [4.414, 0.915, 10.119], [0.51, 6.015, 7.28], [6.541, 9.418, 9.555], [2.55, 0.372, 6.683], [5.663, 9.129, 1.763], [7.376, 8.742, 4.884], [0.686, 7.871, 0.769], [8.133, 6.479, 6.428], [2.761, 9.273, 0.428], [8.237, 3.286, 4.82], [7.997, 9.432, 7.36], [3.86, 2.486, 7.888], [2.163, 6.054, 9.527], [5.738, 7.418, 6.943], [2.328, 4.6, 6.262], [5.21, 6.869, 3.431], [4.378, 5.315, 8.619], [2.451, 8.476, 5.534], [4.085, 2.509, 5.191], [9.045, 4.192, 7.32], [1.195, 8.692, 8.447], [8.526, 2.462, 2.473], [2.875, 6.174, 4.329], [10.135, 8.423, 6.141], [0.476, 2.662, 3.728], [0.834, 2.421, 6.466], [7.65, 5.581, 8.988]], "Zr": [[4.379, 7.293, 5.291], [4.113, 10.292, 1.584], [0.997, 10.192, 10.18], [2.92, 10.236, 4.597], [1.086, 6.724, 5.387], [7.469, 3.564, 8.725], [7.201, 4.824, 5.624], [9.398, 9.324, 4.435], [9.508, 4.251, 3.175]]}}, "run_times": ["melt and quench on the learned potential PET-MAD-S 1.6, 3 runs (99 atoms): 5,628 to 5,799 s each on 4 vCPUs (Intel Xeon).", "r²SCAN+rVV10 relaxation in VASP, 6 runs (99 to 102 atoms): 320 to 523 s each on 16 vCPUs (AMD EPYC).", "r²SCAN response to a field in VASP, 4 runs (99 to 102 atoms): 550 to 1,236 s each on 16 vCPUs (AMD EPYC, Intel Xeon).", "r²SCAN+rVV10 force constants in VASP, 4 runs (99 to 102 atoms): 390 to 1,020 s each on 16 vCPUs (AMD EPYC, Intel Xeon).", "r²SCAN+rVV10 elastic constants in VASP, 6 runs (99 to 102 atoms): 519 to 881 s each on 16 vCPUs (AMD EPYC, Intel Xeon).", "HSE06 levels in VASP, 4 runs (99 to 102 atoms): 122 to 187 s each on 16 vCPUs (AMD EPYC).", "r²SCAN optical spectrum in VASP, 4 runs (99 to 102 atoms): 349 to 625 s each on 16 vCPUs (AMD EPYC).", "melt and quench on the learned potential PET-MAD-S 1.6 (with VASP's single points, to correct its pressure), 3 runs (102 atoms): 7,954 to 7,985 s each on 4 vCPUs (AMD EPYC)."]}